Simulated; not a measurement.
{"formula": "Sr3ZnNb2O9", "space_group": "P-3m1", "property": "electronic permittivity and Born charges", "method": {"name": "HSE06 perturbation theory, with the ions held, on the structure from r²SCAN", "program": "dft", "known_error": "In our tests of HSE06 on 19 crystals without moments, the electronic permittivity was typically 2% from the measured one, and at worst 35% too low."}, "notes": ["The indices and the reflectance, at normal incidence, hold well below the gap and above the vibrations, and the polarisability is by Clausius and Mossotti's relation. A single permittivity is a mean over directions, and the single index and the reflectance follow from the mean electronic permittivity. The principal indices are listed lowest first, and the birefringence is their spread.", "Tensors have x along a and y in the plane of a and b, and a Born tensor is that of the atom at its site's listed position, with a row for each direction of the field. An element's sites are numbered in the structure's order.", "The remaining notes are on the crystal's structure and ground state.", "In a wide-gap oxide of Ti, V, Nb, Ta, Mo or W, the gap in r²SCAN is typically 0 to 15% below the measured edge of absorption, by our tests."], "caution": "Some of these results are doubtful; see the notes after them.", "structure": {"cell": {"a": 5.671, "c": 6.971}, "sites": [["Sr", "1a", 0, 0, 0], ["Sr", "2d", "1/3", "2/3", 0.3349], ["Zn", "1b", 0, 0, 0.5], ["Nb", "2d", "1/3", "2/3", 0.8208], ["O", "3e", 0.5, 0, 0], ["O", "6i", 0.1697, 0.8303, 0.6733]], "relaxed_in": "r²SCAN", "starting_structure": "a calculated one from the Materials Project"}, "values": {"electronic_permittivity": 4.21, "refractive_index": 2.05, "principal_refractive_indices": [2.036, 2.06, 2.06], "birefringence": 0.024, "reflectance_below_the_gap": 0.119, "electronic_polarisability_Å3_per_formula_unit": 24.0, "electronic_permittivity_tensor": [[4.24, 0, 0], [0, 4.24, 0], [0, 0, 4.15]], "born_charges_e": [{"site": "Sr1", "mean": 2.54, "tensor": [[2.79, 0, 0], [0, 2.79, 0], [0, 0, 2.05]]}, {"site": "Sr2", "mean": 2.58, "tensor": [[2.46, 0, 0], [0, 2.46, 0], [0, 0, 2.81]]}, {"site": "Zn", "mean": 3.02, "tensor": [[2.97, 0, 0], [0, 2.97, 0], [0, 0, 3.11]]}, {"site": "Nb", "mean": 6.72, "tensor": [[6.89, 0, 0], [0, 6.89, 0], [0, 0, 6.37]]}, {"site": "O1", "mean": -2.92, "tensor": [[-1.74, 0, 0], [0, -4.17, -1.83], [0, -1.55, -2.84]]}, {"site": "O2", "mean": -2.57, "tensor": [[-2.98, 0.65, -0.82], [0.65, -2.23, 0.48], [-0.87, 0.5, -2.5]]}]}, "ground_state": {"method": "r²SCAN", "program": "dft", "energy_above_hull_meV_per_atom": 0, "magnetic_order": "none"}, "notes_on_the_results": {"notes": ["The structure's stability wasn't tested in HSE06. In r²SCAN a vibration at Γ is imaginary, at 74i cm⁻¹."]}, "run_times": {"this_property": ["HSE06 single point (15 atoms, 18 k-points): 8 s on 16 vCPUs (Intel Xeon).", "HSE06 DFPT permittivity and Born charges with their ground state (15 atoms, 18 k-points, further k-points of its own for the field's response): 86 s on 16 vCPUs (Intel Xeon).", "Together these used 25 vCPU-minutes."]}}